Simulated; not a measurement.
{"formula": "Ti3Nb2Al3", "space_group": "Immm", "property": "magnetic ground state among collinear orders", "method": {"name": "r²SCAN", "program": "dft", "known_error": "On metals with no moment on V to Ni or in an f shell in our tests, it told rightly whether a magnet has a net moment or is an antiferromagnet in 4 of 7, gave moments to 7 of 18 that have no magnetic order, and made weak magnets' moments several times too large. Its competing phases and elements may have used any of our builds. Put on one zero, their energies agreed within 0.13 meV per atom in nine of ten, but about one magnetic run in fifty ended in another state."}, "notes": ["The moments are spins alone, and a site's is that within a sphere whose radius is about 0.4 of its atom's shortest bond.", "A label such as Ti1 counts that element's sites, in the structure's order."], "caution": "Some of these results are doubtful; see the notes after them.", "structure": {"cell": {"a": 3.848, "b": 4.127, "c": 16.853}, "sites": [["Ti", "2a", 0, 0, 0], ["Ti", "4j", 0.5, 0, 0.1181], ["Nb", "4i", 0, 0, 0.2446], ["Al", "2c", 0.5, 0.5, 0], ["Al", "4j", 0.5, 0, 0.3754]], "relaxed_in": "r²SCAN", "starting_structure": "a calculated one from the Alexandria database"}, "values": {"magnetic_order": "antiferromagnetic", "kind_of_order_is_decided_in_this_method": true, "net_moment_μB_per_formula_unit": 0.0, "site_moments_μB": {"Ti1": [0.64, -0.64], "Ti2": [0.39, -0.39]}, "list_of_orders": [{"order": "the ground state's order (spins opposed in half of the Ti1–Ti2 pairs at 2.78 Å, all of the Ti1–Ti1 pairs at 3.90 Å and none at 4.09 Å)", "energy_meV_per_magnetic_atom": -1.7}, {"order": "spins opposed in none of the Ti1–Ti1 pairs at 3.90 Å and all at 4.09 Å (0.5 μB on only 1/3 of the Ti)", "energy_meV_per_magnetic_atom": -0.5}, {"order": "parallel spins (0.4 μB on only 1/3 of the Ti)", "energy_meV_per_magnetic_atom": 0}]}, "ground_state": {"method": "r²SCAN", "program": "dft", "energy_above_hull_meV_per_atom": 64}, "notes_on_the_results": {"notes": ["By their coarse meshes of k-points, the list's energies can be several meV off.", "Spins are opposed in half of the Ti1–Ti2 pairs at 2.77 Å and in all of the Ti1–Ti1 pairs at 3.85 Å. DFT often gives a metal weak moments that the real one lacks, so this one's may not be real.", "This is the lowest state found from six collinear starts. The list's distances and energies, per Ti, are from rougher runs with fewer k-points, on the structure relaxed from parallel spins. With the two compared states relaxed and with the full k-points, this state lies 4.5 meV per Ti below parallel spins. The list leaves out further states, from +0.5 up.", "In its magnetic order, a distortion strains the crystal by up to 0.4% and shifts atoms by up to 0.01 Å, which is averaged out in the structure that is given."]}}